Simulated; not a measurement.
{"formula": "La3NS3", "space_group": "Pnma", "property": "Seebeck coefficient against doping and temperature", "of": {"carriers": "electrons"}, "method": {"name": "Boltzmann equation at a constant relaxation time, on r²SCAN's bands with spin–orbit coupling", "program": "The DFT code and BoltzTraP2 26.3.1", "known_error": "In our only tests with gaps over 1 eV in r²SCAN, on three oxides and TiCoSb, whose gaps reach 2.2 eV, it fell short of all 14 measured coefficients, typically by a third. Our checks add no k-points between the lines that a note describes, so a value can occasionally be off by several times what they show, above all where many bands cross near an edge, as in a supercell."}, "notes": ["Each mass is that of one parabolic band with as many electrons and the same conductivity or Seebeck coefficient.", "The values without an axis are for grains of all orientations side by side.", "While one sign of carrier conducts, the coefficient depends on how the relaxation time changes with energy, and not on its length. The second set of values has scattering in proportion to the density of states, which in doped crystals missed measurements by more, nearly always falling short, and sometimes had the wrong sign.", "The highest power factor is sought among the dopings of 10¹⁷ to 10²¹ per cm³ that give the coefficient the carriers' own sign, and leave the Fermi level within 0.5 eV of the gap.", "Doping only moves the Fermi level in the static crystal's bands, which is crude at 10²¹ per cm³. Phonon drag and polarons are left out, and whether the crystal can be so doped or so heated isn't calculated.", "The remaining notes are on the crystal's structure and ground state.", "The gap in r²SCAN is typically 20 to 30% too narrow, by our tests."], "values": {"net_doping_per_cm3": [1e+18, 1e+19, 1e+20, 1e+21], "seebeck_coefficient_microvolt_per_K": {"300 K": [-434, -242, -88, -13], "600 K": [-527, -331, -150, -32], "900 K": [-580, -382, -193, -50]}, "seebeck_coefficient_with_scattering_by_density_of_states_microvolt_per_K": {"300 K": [-387, -197, -57, 5], "600 K": [-476, -280, -107, 7], "900 K": [-525, -328, -142, 3]}, "seebeck_coefficient_by_axis_microvolt_per_K": {"a": {"300 K": [-435, -242, -93, 3], "600 K": [-529, -333, -151, -7], "900 K": [-576, -378, -186, -23]}, "b": {"300 K": [-433, -240, -85, -24], "600 K": [-524, -328, -148, -46], "900 K": [-580, -382, -195, -66]}, "c": {"300 K": [-435, -243, -87, -10], "600 K": [-529, -333, -153, -28], "900 K": [-583, -386, -197, -45]}}, "conductivity_over_relaxation_time_1e18_per_ohm_m_s": {"300 K": [0.044, 0.44, 4.1, 27], "600 K": [0.042, 0.42, 4.0, 26], "900 K": [0.039, 0.39, 3.8, 25]}, "conductivity_over_relaxation_time_by_axis_1e18_per_ohm_m_s": {"a": {"300 K": [0.037, 0.36, 3.5, 19], "600 K": [0.035, 0.35, 3.5, 18], "900 K": [0.033, 0.33, 3.2, 16]}, "b": {"300 K": [0.057, 0.57, 5.3, 37], "600 K": [0.053, 0.53, 5.0, 36], "900 K": [0.05, 0.49, 4.7, 35]}, "c": {"300 K": [0.038, 0.38, 3.6, 26], "600 K": [0.037, 0.37, 3.6, 25], "900 K": [0.035, 0.35, 3.4, 23]}}, "undoped_seebeck_coefficient_microvolt_per_K": {"900 K": -755}, "undoped_seebeck_coefficient_with_scattering_by_density_of_states_microvolt_per_K": {"900 K": -917}, "undoped_seebeck_coefficient_by_axis_microvolt_per_K": {"a": {"900 K": -714}, "b": {"900 K": -700}, "c": {"900 K": -881}}, "undoped_conductivity_over_relaxation_time_1e18_per_ohm_m_s": {"900 K": 0.00037}, "undoped_conductivity_over_relaxation_time_by_axis_1e18_per_ohm_m_s": {"a": {"900 K": 0.00032}, "b": {"900 K": 0.00048}, "c": {"900 K": 0.00031}}, "undoped_carriers_of_each_sign_per_cm3": {"900 K": 8400000000000000.0}, "fermi_level_above_the_conduction_band_bottom_eV": {"300 K": [-0.06, 0.0, 0.11, 0.46], "600 K": [-0.19, -0.06, 0.09, 0.45], "900 K": [-0.33, -0.15, 0.06, 0.43]}, "conductivity_mass_in_electron_masses": {"300 K": [0.64, 0.65, 0.68, 1.0], "600 K": [0.67, 0.68, 0.7, 1.1], "900 K": [0.72, 0.72, 0.75, 1.1]}, "seebeck_mass_in_electron_masses": {"300 K": [0.63, 0.63, 0.67, 0.44], "600 K": [0.65, 0.65, 0.66, 0.53], "900 K": [0.65, 0.65, 0.65, 0.56]}, "highest_power_factor_over_relaxation_time_1e10_W_per_m_K2_s": {"300 K": 3.3, "600 K": 9.1, "900 K": 15}, "doping_at_that_power_factor_per_cm3": {"300 K": 5e+19, "600 K": 1e+20, "900 K": 2e+20}, "seebeck_coefficient_at_that_power_factor_microvolt_per_K": {"300 K": -130, "600 K": -140, "900 K": -156}, "gap_of_these_bands_eV": 1.63}, "structure": {"cell": {"a": 12.317, "b": 4.165, "c": 13.268}, "sites": [["La", "4c", 0.0364, 0.25, 0.1522], ["La", "4c", 0.0913, 0.25, 0.626], ["La", "4c", 0.226, 0.25, 0.8693], ["N", "4c", 0.0525, 0.25, 0.7978], ["S", "4c", 0.0751, 0.25, 0.3925], ["S", "4c", 0.2681, 0.25, 0.203], ["S", "4c", 0.3579, 0.25, 0.5003]], "relaxed_in": "r²SCAN", "starting_structure": "a calculated one from the Materials Project"}, "ground_state": {"method": "r²SCAN", "program": "dft", "energy_above_hull_meV_per_atom": 0, "magnetic_order": "none"}, "notes_on_the_results": {"notes": ["The bands have a gap of 1.63 eV, against a gap of 1.66 eV without spin–orbit coupling. r²SCAN puts empty f bands too low and filled ones too high, so these results would be unreliable if the narrow f bands of La lay near a band edge, which this calculation doesn't tell.", "The sums count the calculated bands' states within 1.2 eV of the band edges, with BoltzTraP2's limit on the Fermi function's argument (fd._FD_XMAX) set to 60. For the second set, our script finds the mean squared velocity at each energy in bins of 0.005 meV, on up to eight randomly shifted k-meshes.", "BoltzTraP2 interpolated the bands from 231 k-points that symmetry leaves distinct, and misses further points near the edges by about 5 meV. The crystal's lattice planes lie up to 13.3 Å apart, so each k-point near a band edge was put on a line of 12 across the zone, at right angles to those planes. As a check, the sums were repeated with lines of half as many, and with a Fourier series that is smoother from one line to the next, each time with other random shifts. That changes the given tables of Seebeck coefficients and conductivities by 5% or less, with a coefficient's size taken as at least 86 μV/K and at most 500.", "The undoped values hang on the gap, and the coefficient above all on the assumption that electrons and holes have the same relaxation time. At 900 K they hold only for a perfect crystal, since a real one's defects can outnumber so few carriers. At 300 and 600 K so few carriers cross the gap that they aren't given."]}, "run_times": {"this_property": ["r²SCAN+SOC single point with band energies, 3 runs (28 atoms, 20 k-points): from 53 s (bands at 20 k-points) to 3.1 min (bands at 97 k-points) on 16 vCPUs (AMD EPYC), summing to 4.9 min.", "r²SCAN+SOC single point with band energies (28 atoms, 20 k-points, bands at 139 k-points): 14 min on 16 vCPUs (Intel Xeon).", "BoltzTraP2, band interpolation and Boltzmann transport, 3 runs (28 atoms, 23 bands): from 17 s to 23 s (both of those: 231 irreducible k-points) on 4 vCPUs (Intel Xeon), summing to 58 s.", "Together these used 5.2 vCPU-hours."]}}